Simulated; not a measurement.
{"formula": "Sc6GaTe5", "space_group": "C2/m", "property": "orbital make-up of the electronic states", "method": {"name": "r²SCAN+rVV10, with Löwdin's projections of the states", "program": "our DFT code", "known_error": "In our tests on 61 crystals, our DFT code and VASP agreed within 0.05 eV on a centre and 1 point on a share nine times in ten, but another choice of orbitals often changes a share by 10 to 60% of itself, and typically moves a centre by 0.1 eV, or by 0.3 for an early metal's d and 0.7 for a metal's p."}, "notes": ["Our DFT code projects the states on free atoms' orbitals, made orthogonal by Löwdin's method, and our own script averages over energy, so counts and shares are approximate.", "A shell's centre is the mean energy of the middle 80% of its filled states, over all its element's atoms, and its marks are the means around their 10% and 90% points. Its count includes its share of the bonds, so a formally empty shell has one too.", "Energies are from the Fermi level, and states are counted down to −17 eV. A shell may have gaps between its marks, so its centre is a mean and needn't be a level. Weight in a distant band can pull a mark far out, and the centre too.", "Densities of states are of both spins, and are converged to about 5%, except beside narrow peaks and in dips. Those at the Fermi level are averaged over about 0.1 eV, so beside a steep edge they take in its tail.", "The rest of the states lies in shells that aren't named, such as most elements' outer s, or in no orbital, as between the atoms. Most metals' empty p shells aren't projected on, so their neighbours' counts and shares take in part of that weight.", "The d shell of Sc is wide enough to take in part of the neighbours' states, so its weight in the filled states and at the Fermi level can be too high.", "These states are calculated without spin–orbit coupling, which would split Te 5p."], "structure": {"cell": {"a": 7.14, "b": 12.329, "c": 7.126, "beta": 109.52}, "sites": [["Sc", "4i", 0.2237, 0, 0.763], ["Sc", "8j", 0.2288, 0.1528, 0.2308], ["Ga", "2a", 0, 0, 0], ["Te", "2d", 0, 0.5, 0.5], ["Te", "4g", 0, 0.3353, 0], ["Te", "4h", 0, 0.175, 0.5]], "relaxed_in": "r²SCAN+rVV10", "starting_structure": "a calculated one from the Alexandria database"}, "values": {"filled_shells": {"Sc 3d": {"electrons_per_atom": 1.9, "centre_eV": -2.63, "lower_mark_eV": -7.0, "upper_mark_eV": -0.3}, "Ga 4s": {"electrons_per_atom": 1.3, "centre_eV": -6.6, "lower_mark_eV": -7.1, "upper_mark_eV": -4.8}, "Ga 4p": {"electrons_per_atom": 2.8, "centre_eV": -1.78, "lower_mark_eV": -4.8, "upper_mark_eV": -1.2}, "Te 5s": {"electrons_per_atom": 1.7, "centre_eV": -12.66, "lower_mark_eV": -13.2, "upper_mark_eV": -11.8}, "Te 5p": {"electrons_per_atom": 4.7, "centre_eV": -4.3, "lower_mark_eV": -5.8, "upper_mark_eV": -3.0}}, "states_at_the_fermi_level_per_eV_per_atom": 0.55, "mean_states_per_eV_per_atom_in_ranges_from_the_fermi_level": {"−1.5 to 0 eV": 0.38, "−0.3 to 0 eV": 0.43, "0 to 0.3 eV": 0.62, "0 to 1.5 eV": 1.34}, "shares_at_the_fermi_level_percent": {"Sc 3d": 88, "Te 5p": 5, "Ga 4p": 1, "the rest": 6}, "states_at_the_fermi_level_per_eV_per_atom_of_its_element": {"Sc 3d": 0.97, "Ga 4s": 0.004, "Ga 4p": 0.085, "Te 5s": 0.004, "Te 5p": 0.059}}, "ground_state": {"method": "r²SCAN+rVV10", "program": "our DFT code", "energy_above_hull_meV_per_atom": 20, "magnetic_order": "none"}, "notes_on_the_results": {"notes": ["Within 1.5 eV of the Fermi level the density of states, per eV and atom and averaged over about 0.1 eV, is highest (2.88) at the upper end of that range. Within 1.5 eV of the Fermi level it is lowest (0.11) at −0.90 eV."]}, "run_times": {"this_property": ["Our DFT code, r²SCAN+rVV10 single point with density of states (12 atoms, 6×6×6 k-mesh, 1,210-point k-mesh for the density of states): 76 s on 16 vCPUs (AMD EPYC)."]}}